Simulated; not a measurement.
{"defect": "Si in place of Mo", "place": "in the electrode's outer plane at interface 1", "stack": "monoclinic HfO₂(010) between Mo(110) electrodes", "series": ["The electrode's outermost Mo site at interface 1, in a stack of monoclinic HfO₂(010) between Mo(110) electrodes, by what takes it", "Si in place of Mo, in a stack of monoclinic HfO₂(010) between Mo(110) electrodes, by its depth"], "model": "The clean cell has 243 atoms and an area of 107 Å², with sides of 10.6 and 10.2 Å. It repeats the electrode and the oxide with no vacuum, so it's a shorted capacitor with two interfaces, whose outer planes of metal are 21.0 Å apart. The electrode is 5 atomic planes of bcc Mo(110). It's strained by +2.5% and −1.0% in the plane, to fit the oxide, which has r²SCAN's lattice. The oxide has its exact formula, with no further oxygen for the electrode. From interface 1 to 2, its planes of 8 cations have 8, 16, 16, 16, 16, 16, 16 and 8 O atoms before, between and after them. The learned potential PET-MAD annealed its faces from 2200 K, with springs that kept the electrode whole and the layers from mixing. r²SCAN took the lowest of 3 such stacks, tried 14 local disturbances on it (none of the last round lowered it by over 0.06 eV), and relaxed its atoms and period. It is one model, and a real interface has many structures.", "method": "Plane-wave PAW DFT, with waves that fade out about a cutoff of 510 eV and end at 561, a shifted 2×2×1 k-mesh and 0.2 eV of Gaussian smearing, extrapolated to none. The meta-GGA r²SCAN relaxed all the atoms. The screened hybrid HSE06, the meta-GGA LAK and the GGA PBEsol are single points on its structures. Each functional's last run had a search for lower electronic states, and a free spin unless a note says otherwise. A hybrid gives the oxide the widest gap of these, and is the least suited to the metal. The learned potential PET-MAD relaxed 11 starts at this site. r²SCAN relaxed 2 of the resulting forms. Before r²SCAN's lowest form was chosen, another learned potential relaxed 64 distortions of the best so far, and r²SCAN relaxed 1 of the new forms that it gave. The lattice is the clean stack's. Every formation energy includes r²SCAN's step to a 4×4×1 mesh, which is −0.02 eV. The oxide's band edges are its bulk's in the same functional, lined up by the potential at its inner atoms. The cell is neutral, so any charge on the defect comes from the electrodes, whose Fermi level sets it. Every value is for this cell's 9.4 × 10¹³ defects per cm², with no correction to a lone defect. Inside the oxide that density favours smaller charges, lowers a positive defect's levels and raises a negative one's. No value has vibrations or temperature.", "known_errors": "Against 10 measured barriers for electrons, in stacks with stoichiometric interfaces, HSE06 was 1.34 eV off on average (42% of their size), mostly too low. That failed our check, as it did no better between like cases than predicting no change. Against 8 measured barriers for electrons, in stacks with oxidised interfaces, HSE06 was 0.80 eV off on average (25% of their size), mostly too low. That failed our check, as it did no better between like cases than predicting no change. A defect's shift of the barrier had the measured sign in 9 of 9 cases in HSE06, as a median over sites, though 7 of those medians were under 0.1 eV. No formation energy or size of a shift was checked. Where this model's barriers differ from a real gate's, a defect inside the oxide can take another charge there, and its energy differs by about its charge times that. In r²SCAN, doubling the cell's area (at one k-point) lowered the formation energies of charged defects inside the oxide by 0.07 to 0.21 eV in HfO₂ (four cases, averaging 3.5% of their mean size) and by 0.4 to 0.5 eV in SiO₂ (three, 23%). It moved two in amorphous Al₂O₃ by −0.1 and +0.7 eV, the second of which had rebuilt the small cell's glass, and two at an interface by up to 0.06 eV. A harder search, from other random starts, agreed within 0.02 eV in 22 of 23 sampled cases, and lowered one O vacancy in a glass by 1.4 eV (23%). Both used only PET-MAD. Further starts from another learned potential lowered 5 of 50 cases by over 0.1 eV, by a median of 0.4 eV (19%) and up to 4.8, and the method says whether this case had those. No search annealed, so a lower form can still be missed, above all in a glass.", "conventions": "A formation energy exchanges atoms with Si and bcc Mo. A solid element has its r²SCAN structure and no spin, and a hybrid's energy for a metal is a doubtful zero. Edges and peaks count from the Fermi level, and the near atoms' places from the defect, with z rising through the oxide from interface 1 to 2. The barrier runs from the Fermi level to the oxide's conduction edge. The bands' shift fades towards a far electrode because the two are shorted. The barrier's shift follows that of the bands back to the nearer interface, and a positive one raises the electrode's effective work function.", "the_site_in_the_clean_stack_in_r²SCAN": [{"atom": "Mo72", "bonds_angstrom": ["O 2.16", "Mo 2.61", "Mo 2.66", "Mo 2.69", "Mo 2.71", "Mo 2.71", "Mo 3.01", "Mo 3.06", "Mo 3.16", "Mo 3.19", "Mo 3.23"], "bader_charge": 0.01}], "formation_energy_eV": {"HSE06": -0.52, "LAK": -0.46, "r²SCAN": -0.4, "PBEsol": -0.51}, "electron_barrier_of_the_clean_interface_eV": {"HSE06": 1.49, "LAK": 1.26, "r²SCAN": 1.12, "PBEsol": 0.87}, "shift_of_that_barrier_eV": {"HSE06": 0.03, "LAK": 0.02, "r²SCAN": 0.02, "PBEsol": 0.01}, "agreement_of_the_functionals": {"formation_energy": "the same sign in all, with a spread of 0.12 eV, or 25% of its mean size", "shift_of_the_barrier": "within 0.02 eV of zero in some, with a spread of 0.02 eV"}, "relaxed_structure": {"r²SCAN": {"bonds_angstrom": {"Si244": {"Mo60": 2.51, "Mo63": 2.6, "Mo46": 2.61, "Mo73": 2.7, "Mo67": 2.79, "Mo51": 2.85, "Mo68": 2.87, "Mo55": 2.96, "Mo75": 2.98}}, "largest_move_of_a_host_atom_angstrom": {"within 5 Å": 0.3, "beyond": 0.07}, "near_atoms_angstrom": {"Si244": [0.0, 0.0, 0.0], "Mo60": [1.21, -0.94, -1.99], "Mo63": [-0.2, -2.56, 0.43], "Mo46": [-1.27, 1.13, -1.97], "O81": [-0.03, 1.54, 2.21], "Mo73": [0.25, 2.68, 0.26], "Mo67": [-2.73, -0.52, 0.22], "Mo51": [-1.52, -1.54, -1.86], "Mo68": [2.75, 0.79, 0.16], "Mo55": [1.43, 1.77, -1.9], "Mo75": [2.33, -1.83, 0.28], "Hf89": [0.17, -0.22, 3.16], "Mo61": [-2.55, 2.12, 0.15], "Hf85": [1.66, 2.55, 2.8], "Mo59": [0.88, -3.62, -1.83], "Mo42": [-0.05, 0.11, -4.15], "O93": [1.94, 0.71, 3.68]}}}, "other_minima_without_the_electronic_search": {"r²SCAN": [{"eV_higher": 0.16, "bonded_to": "five Mo and one O"}, {"eV_higher": 0.56, "bonded_to": "nine Mo and one Hf"}]}, "electrons": {"HSE06": {"oxide_edges_nearest_the_defect_in_the_clean_stack_eV": {"valence": -4.2, "conduction": 1.49}, "bader_charges": {"Si244": -0.52, "Mo60": -0.01, "Mo63": 0.05, "Mo46": 0.06, "Mo73": 0.41, "Mo67": 0.24, "Mo51": 0.09}, "their_changes_from_the_clean_stack": {"Mo60": -0.05, "Mo63": -0.03, "Mo46": -0.02, "Mo73": 0.06, "Mo67": 0.05, "Mo51": 0.02}, "spin_on_the_near_atoms_muB": 0.0, "shift_of_the_oxide's_bands_eV_by_distance_from_that_interface": {"4 Å": 0.03, "7 Å": 0.02, "10 Å": 0.01, "14 Å": 0.01, "17 Å": 0.0}}, "LAK": {"oxide_edges_nearest_the_defect_in_the_clean_stack_eV": {"valence": -3.54, "conduction": 1.26}, "bader_charges": {"Si244": -0.77, "Mo60": 0.02, "Mo63": 0.08, "Mo46": 0.09, "Mo73": 0.41, "Mo67": 0.27, "Mo51": 0.12}, "their_changes_from_the_clean_stack": {"Mo60": -0.03, "Mo63": 0.0, "Mo46": 0.0, "Mo73": 0.09, "Mo67": 0.07, "Mo51": 0.03}, "spin_on_the_near_atoms_muB": 0.0, "shift_of_the_oxide's_bands_eV_by_distance_from_that_interface": {"4 Å": 0.02, "7 Å": 0.01, "10 Å": 0.01, "14 Å": 0.0, "17 Å": 0.0}}, "r²SCAN": {"oxide_edges_nearest_the_defect_in_the_clean_stack_eV": {"valence": -3.47, "conduction": 1.12}, "bader_charges": {"Si244": -0.59, "Mo60": 0.0, "Mo63": 0.07, "Mo46": 0.07, "Mo73": 0.43, "Mo67": 0.25, "Mo51": 0.1}, "their_changes_from_the_clean_stack": {"Mo60": -0.03, "Mo63": -0.02, "Mo46": -0.01, "Mo73": 0.07, "Mo67": 0.05, "Mo51": 0.03}, "spin_on_the_near_atoms_muB": 0.0, "shift_of_the_oxide's_bands_eV_by_distance_from_that_interface": {"4 Å": 0.02, "7 Å": 0.01, "10 Å": 0.0, "14 Å": 0.0, "17 Å": 0.0}}, "PBEsol": {"oxide_edges_nearest_the_defect_in_the_clean_stack_eV": {"valence": -3.1, "conduction": 0.87}, "bader_charges": {"Si244": -0.42, "Mo60": -0.01, "Mo63": 0.06, "Mo46": 0.04, "Mo73": 0.42, "Mo67": 0.23, "Mo51": 0.07}, "their_changes_from_the_clean_stack": {"Mo60": -0.04, "Mo63": -0.02, "Mo46": -0.02, "Mo73": 0.05, "Mo67": 0.03, "Mo51": 0.02}, "spin_on_the_near_atoms_muB": 0.0, "shift_of_the_oxide's_bands_eV_by_distance_from_that_interface": {"4 Å": 0.01, "7 Å": 0.01, "10 Å": 0.0, "14 Å": 0.0, "17 Å": 0.0}}}, "run_times": ["search of the defect's forms with the learned potential PET-MAD (243 atoms): 92 s on 16 vCPUs (Intel Xeon).", "relaxation with r²SCAN, 4 runs (243 atoms): 127 to 1,304 s each on 16 vCPUs (AMD EPYC, Intel Xeon 6975P-C, Intel Xeon Platinum 8375C, Intel Xeon Platinum 8488C).", "single point with r²SCAN, 4 runs (243 atoms): 264 to 2,120 s each on 32 vCPUs (AMD EPYC, AMD EPYC 9755, Intel Xeon).", "relaxations with a learned potential, and not DFT (243 atoms): 5 s on one shared H100.", "single point with HSE06 (243 atoms): 222 s on one H200.", "run in the DFT code that needed a larger machine (243 atoms): 8,330 s on 60 vCPUs (Intel Xeon).", "single point with HSE06 (243 atoms): 283 s on one H100.", "single point with LAK, 2 runs (243 atoms): 887 to 3,021 s each on 32 vCPUs (AMD EPYC, AMD EPYC 9755).", "single point with PBEsol, 2 runs (243 atoms): 430 to 570 s each on 32 vCPUs (AMD EPYC)."]}